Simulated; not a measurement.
{"formula": "Y8RuIn2", "space_group": "C2/m", "property": "Bader charges", "method": {"name": "r²SCAN, with Bader's analysis of the density", "program": "our DFT code", "known_error": "In our tests on over 100 crystals, our DFT code's and VASP's mean charges of an element differed by 0.01 e in the median, and by about 0.3 e at most, in perchlorates, where our DFT code's match a calculation with all the electrons."}, "notes": ["Sites are numbered by element in the order of the structure's list, and are given only where an element's atoms differ by 0.05 e or more.", "A Bader charge is not an oxidation state: in a salt it's usually smaller, and in an alloy it also counts how the atoms share the space.", "Our own script averages the atoms' charges, and gives any maximum of the density on a bond between two like atoms of a non-metal or metalloid to those atoms.", "Electrons between the atoms, as in an electride, count as an atom's unless the density has a maximum there.", "The remaining notes are on the crystal's structure and ground state.", "r²SCAN can give a metal moments that are too large, or that the real one lacks, and can choose the wrong order."], "structure": {"cell": {"a": 17.942, "b": 5.386, "c": 6.954, "beta": 112.86}, "sites": [["Y", "4i", 0.0927, 0, 0.4168], ["Y", "4i", 0.1446, 0, 0.9372], ["Y", "4i", 0.2995, 0, 0.7242], ["Y", "4i", 0.4879, 0, 0.2205], ["Ru", "2a", 0, 0, 0], ["In", "4i", 0.3234, 0, 0.3002]], "relaxed_in": "r²SCAN", "starting_structure": "a calculated one from the Alexandria database"}, "values": {"mean_charges_e": {"Y": 1.1, "Ru": -3.66, "In": -2.59}, "charges_of_unlike_sites_e": {"Y1": 0.99, "Y2": 1.19, "Y3": 1.13, "Y4": 1.1}, "mean_basin_volumes_Å3": {"Y": 21.7, "Ru": 44.2, "In": 45.9}}, "ground_state": {"method": "r²SCAN", "program": "our DFT code", "energy_above_hull_meV_per_atom": 61, "magnetic_order": "antiferromagnetic"}, "run_times": {"this_property": ["Our DFT code, r²SCAN single point with Bader charges (22 atoms, 168 k-points, spin-polarised): 4.0 min on 16 vCPUs (AMD EPYC)."]}}